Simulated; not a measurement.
{"formula": "Ca3Ni6IrB2", "space_group": "R-3m", "property": "relaxed structure and formation energy", "method": {"name": "r²SCAN", "program": "dft", "known_error": "On alloys and other crystals with few anions or none in our tests, it missed measured formation enthalpies by 0.05 eV per atom and volumes by 1.5% on average. Its competing phases and elements may have used any of our builds. Put on one zero, their energies agreed within 0.13 meV per atom in nine of ten, but about one magnetic run in fifty ended in another state."}, "notes": ["A learned potential took the relaxation's first steps, and DFT finished it. No distortion of lower symmetry was looked for, except any that an order of spins or orbitals brings, so the crystal may be unstable against one.", "The values with spin–orbit coupling rest on a further run, with no atom moved. All the others leave it out.", "The hull is built from a list of measured and predicted phases of these elements, in the same method. Most of those were relaxed by a learned potential and then loosely by DFT, which in a few left the potential's cell as it was.", "In our tests the cohesive energies of 22 transition metals missed by 0.4 eV per atom on average, and a compound carries its elements' errors in proportion.", "The states at the Fermi level are averaged over about 0.1 eV.", "A label such as Ca1 counts that element's sites, in the structure's order.", "Our list of phases has no other structure of this formula, so none was compared."], "structure": {"cell": {"a": 5.105, "c": 21.521}, "sites": [["Ca", "3a", 0, 0, 0], ["Ca", "6c", 0, 0, 0.1459], ["Ni", "18h", 0.1613, 0.8387, 0.3965], ["Ir", "3b", 0, 0, 0.5], ["B", "6c", 0, 0, 0.33]], "relaxed_in": "r²SCAN", "before_relaxation": {"source": "a guess, made by putting other elements into another crystal's structure, and relaxing or resizing it with learned potentials", "space_group": "R-3m", "cell": {"a": 5.111, "c": 21.542}, "sites": [["Ca", "3a", 0, 0, 0], ["Ca", "6c", 0, 0, 0.1459], ["Ni", "18h", 0.1612, 0.8388, 0.3965], ["Ir", "3b", 0, 0, 0.5], ["B", "6c", 0, 0, 0.3303]]}}, "values": {"formation_energy_eV_per_atom": -0.382, "energy_above_hull_meV_per_atom": 0, "cohesive_energy_eV_per_atom": 4.85, "band_gap_eV": 0.0, "states_at_fermi_level_per_eV_per_atom": 0.54, "unenhanced_sommerfeld_coefficient_mJ_per_K2_per_mol_of_atoms": 1.27, "density_g_per_cm3": 7.04, "volume_Å3_per_atom": 13.49, "magnetic_order": "none", "formation_energy_with_spin_orbit_eV_per_atom": -0.379, "band_gap_with_spin_orbit_eV": 0.0, "states_at_fermi_level_with_spin_orbit_per_eV_per_atom": 0.55, "dimensions_of_bonding": 3, "is_polar": false, "nearest_neighbours_Å": {"Ni–B": 1.99, "Ni–Ir": 2.65, "Ca–Ni": 2.89, "Ca–Ir": 2.98}, "neighbours": {"Ca1": "12 Ni at 2.89 Å, 6 B at 2.95 Å and 2 Ca at 3.14 Å", "Ca2": "3 Ir at 2.98 Å, 9 Ni (3 at 3.08 and 6 at 3.11 Å) and 4 Ca (3 at 3.08 and 1 at 3.14 Å)", "Ni": "2 B at 1.99 and 2.02 Å (95° apart), 5 Ni (2 at 2.47, 2 at 2.63 and 1 at 2.72 Å), 1 Ir at 2.65 Å and 5 Ca (2 at 2.89, 1 at 3.08 and 2 at 3.11 Å)", "Ir": "6 Ni at 2.65 Å and 6 Ca at 2.98 Å [icosahedron]", "B": "6 Ni (3 at 1.99 and 3 at 2.02 Å) and 3 Ca at 2.95 Å"}, "lowest_mixture_of_other_formulas": [{"formula": "Ca3Ni7B2", "space_group": "R-3m", "share_of_atoms": 0.692, "formation_energy_eV_per_atom": -0.316, "structure_is_from": "the Materials Project"}, {"formula": "CaNiIr", "space_group": "P4_122", "share_of_atoms": 0.135, "formation_energy_eV_per_atom": -0.416, "structure_is_from": "our own calculations"}, {"formula": "CaIr2B2", "space_group": "Fddd", "share_of_atoms": 0.096, "formation_energy_eV_per_atom": -0.779, "structure_is_from": "the Materials Project"}, {"formula": "CaNi4B", "space_group": "P6/mmm", "share_of_atoms": 0.077, "formation_energy_eV_per_atom": -0.279, "structure_is_from": "the Materials Project"}], "energy_above_that_mixture_meV_per_atom": -10}, "notes_on_the_results": {"notes": ["The formation energy is relative to fcc Ca, ferromagnetic fcc Ni, fcc Ir and α-rhombohedral B.", "The relaxed crystal is itself among the listed phases, one built by analogy with a form of Ca₃Ni₆PtB₂.", "No lower state came from starting with parallel spins."]}, "run_times": {"relaxation_and_ground_state": ["The learned potential PET-OMat, first guess at the structure, which DFT may not use (12 atoms): 13 s on 4 vCPUs (Intel Xeon).", "r²SCAN single point, 5 runs (12 atoms): from 7 s (196 k-points, light settings) to 29 s (675 k-points) on 4 vCPUs (AMD EPYC), summing to 87 s.", "r²SCAN relaxation (12 atoms, 256 k-points, 4 steps): 10 s on 16 vCPUs (AMD EPYC).", "r²SCAN single point with band energies (12 atoms, 320 k-points, bands at 150 k-points): 13 s on 16 vCPUs (AMD EPYC).", "r²SCAN single point with density of states (12 atoms, 196 k-points, 1,568-point k-mesh for the density of states): 14 s on 16 vCPUs (AMD EPYC).", "r²SCAN+SOC single point with density of states (12 atoms, 196 k-points, 1,568-point k-mesh for the density of states): 34 s on 16 vCPUs (AMD EPYC).", "Together these used 26 vCPU-minutes."]}}